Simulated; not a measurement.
{"formula": "HfFeCo2", "space_group": "R-3m", "property": "magnetic ground state among collinear orders", "method": {"name": "r²SCAN", "program": "dft", "known_error": "On metals of V to Ni other than oxides and halides in our tests, it told rightly whether a magnet has a net moment or is an antiferromagnet in 82 of 96, made strong magnets' net moments 14% too large on average, and gave moments to 13 of 22 that have no magnetic order. Its competing phases and elements may have used any of our builds. Put on one zero, their energies agreed within 0.13 meV per atom in nine of ten, but about one magnetic run in fifty ended in another state."}, "notes": ["The moments are spins alone, and a site's is that within a sphere whose radius is about 0.4 of its atom's shortest bond.", "A label such as Hf1 counts that element's sites, in the structure's order.", "The values with spin–orbit coupling rest on a further run, with no atom moved and the spins started along c. All the others leave it out.", "Moments that are too large can reverse the polarisation's sign, as they do in iron.", "r²SCAN puts the magnetic metals Cr, Fe and Co too low in energy beside many of their compounds, so one that has been made can seem unstable, most of all where that element is among its competing phases.", "In our tests r²SCAN made most magnetic metals' net moments too large, a few by over half. A weak moment can be several times too large, and even a large one may not be real."], "caution": "Some of these results are doubtful; see the notes after them.", "values": {"magnetic_order": "ferromagnetic", "kind_of_order_is_decided_in_this_method": true, "net_moment_μB_per_formula_unit": 4.65, "magnetisation_T": 1.01, "site_moments_μB": {"Hf1": -0.37, "Hf2": -0.38, "Fe1": 2.55, "Fe2": 2.73, "Co": 1.51}, "spin_polarisation_at_fermi_level_percent": -50, "with_spin_orbit": {"sizes_of_spin_moments_μB": {"Hf": 0.38, "Fe": {"from": 2.54, "to": 2.72}, "Co": 1.5}, "net_spin_moment_μB_per_formula_unit": 4.6}, "without_it_on_the_same_k_points": {"sizes_of_spin_moments_μB": {"Hf": 0.38, "Fe": {"from": 2.54, "to": 2.72}, "Co": 1.49}, "net_spin_moment_μB_per_formula_unit": 4.59}, "list_of_orders": [{"order": "parallel spins", "energy_meV_per_magnetic_atom": 0}, {"order": "spins opposed in none of the Co–Fe1 pairs at 2.39 Å, 1/3 of the Co–Fe2 pairs at 2.40 Å and none of the Fe1–Fe2 pairs at 3.83 Å", "energy_meV_per_magnetic_atom": 127}, {"order": "spins opposed in none of the Co–Fe1 pairs at 2.39 Å, half of the Co–Fe2 pairs at 2.40 Å and all of the Fe1–Fe2 pairs at 3.83 Å", "energy_meV_per_magnetic_atom": 127}]}, "structure": {"cell": {"a": 4.904, "c": 23.139}, "sites": [["Hf", "3a", 0, 0, 0], ["Hf", "6c", 0, 0, 0.1412], ["Fe", "3b", 0, 0, 0.5], ["Fe", "6c", 0, 0, 0.3343], ["Co", "18h", 0.1644, 0.8356, 0.2495]], "relaxed_in": "r²SCAN", "starting_structure": "a calculated one from the Alexandria database"}, "ground_state": {"method": "r²SCAN", "program": "dft", "energy_above_hull_meV_per_atom": 96}, "notes_on_the_results": {"notes": ["By their coarse meshes of k-points, the list's energies can be several meV off.", "The polarisation is averaged over about 0.1 eV, and is negative since it favours the minority spin.", "The opposed moments on Hf are too small to count in the order's name, and over 0.5 μB they would make it ferrimagnetic.", "This is the lowest state found from 13 collinear starts. The list's distances and energies, per Fe or Co atom, are from rougher runs with fewer k-points, on the structure relaxed from parallel spins. With the two compared states relaxed and with the full k-points, the best other state (spins opposed in none of the Co–Fe1 pairs at 2.39 Å, half of Co–Fe2 at 2.40 Å and all of Fe1–Fe2 at 3.83 Å) lies 107 meV per Fe or Co atom higher. The list leaves out further states, from +152 up."]}}